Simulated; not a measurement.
{"formula": "NaZnZr2F11", "space_group": "C2/m", "property": "elastic stiffness", "method": {"name": "r²SCAN, from the stresses under small strains with the atoms relaxed, at 0 K", "program": "dft", "known_error": "In our tests of r²SCAN on semiconductors and insulators without moments, the bulk modulus was typically 6% from the measured one (167 crystals), and the shear modulus 4%, mostly too high (57)."}, "notes": ["The remaining notes are on the crystal's structure and ground state.", "The gap of a halide in r²SCAN is typically 25 to 35% too narrow, by our tests."], "caution": "Some of these results are doubtful; see the notes after them.", "structure": {"cell": {"a": 9.111, "b": 6.712, "c": 7.77, "beta": 116.36}, "sites": [["Na", "2a", 0, 0, 0], ["Zn", "2c", 0, 0, 0.5], ["Zr", "4i", 0.4935, 0, 0.764], ["F", "2d", 0, 0.5, 0.5], ["F", "4g", 0, 0.3277, 0], ["F", "4i", 0.2456, 0, 0.6506], ["F", "4i", 0.2673, 0, 0.1068], ["F", "8j", 0.0171, 0.2043, 0.3133]], "relaxed_in": "r²SCAN", "starting_structure": "a measured one from the Crystallography Open Database"}, "values": {"bulk_modulus_GPa": null, "shear_modulus_GPa": null, "young_modulus_GPa": null, "poisson_ratio": null, "elastically_stable": null, "elastic_constants_GPa": null, "density_g_per_cm3": 3.74}, "ground_state": {"method": "r²SCAN", "program": "dft", "energy_above_hull_meV_per_atom": 4, "magnetic_order": "none"}, "notes_on_the_results": {"notes": ["A strain of about 1% moves atoms by up to 0.16 Å, too far for the stresses to be taken as linear in it, so there are no reliable elastic constants. The crystal is very soft along that motion, or unstable. Atoms of the site F3, counting that element's sites in the structure's order, move furthest, one of them roughly along b, under the strain ε₂ = −1%, ε₄ = +1.5% (x along a and y in the plane of a and b).", "A linear fit to the stresses all the same gives, in GPa, C₁₁ = 133, C₁₂ = 12.6, C₁₃ = 62.7, C₂₂ = 128, C₂₃ = 39.5, C₃₃ = 157, C₄₄ = 20.2, C₅₅ = 50.2, C₆₆ = 8.1, C₁₅ = 19.6, C₂₅ = −19.0, C₃₅ = −49.5, C₄₆ = 0.0 (atoms relaxed under strains of about 1%, x along a and y in the plane of a and b). Hill's mean of those gives a bulk modulus of 68.1 GPa and a shear modulus of 26.3 GPa. These numbers may be far off, and don't count as results."]}, "run_times": {"this_property": ["r²SCAN relaxation in a fixed cell for the elastic constants, 8 runs (15 atoms, 100 k-points): from 11 s (4 steps) to 36 s (9 steps) on 16 vCPUs (AMD EPYC), summing to 2.7 min."]}}